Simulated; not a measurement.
{"formula": "BiCrNbO6", "space_group": "Cmm2", "property": "magnetic ordering temperature, exchange couplings and magnons", "method": {"name": "r²SCAN+U (U = 1 eV on Cr) fit to collinear orders' energies, with a classical Monte Carlo", "program": "The DFT code and UppASD 6.0.2", "known_error": "On oxides and fluorides with a U it was mostly too low, and came within a quarter of the measured ordering temperature for 7 of 9 in our first test but only 1 of 11 in a second, where it gave 0.1 to 2 times the measured one, and it was far too high for a ferromagnetic iodide."}, "notes": ["These values belong to the calculated collinear order, which may well not be the real one, and another order would have others.", "The couplings are from the energies of collinear orders, with the relaxed crystal held. 13 runs were made, in cells of up to 72 atoms. The k-meshes have 24 to 54 points.", "The model leaves out anisotropy, which can hold a collinear order against a small gain.", "The Curie–Weiss temperature is much rougher than an ordering temperature, and can have the wrong sign where couplings compete.", "A coupling's neighbours are the number of such pairs that an atom of its first site has, on average.", "With the same couplings, quantum spins S would have mean-field and Curie–Weiss temperatures (S + 1)/S times as large as these classical ones.", "With a U the couplings and magnons may still be too strong. Classical spins order too low, which can hide that in the temperature.", "An element's sites are numbered as they come in the structure.", "The values leave out spin–orbit coupling.", "The remaining notes are on the crystal's structure and ground state.", "In our tests on oxides, the gap in r²SCAN with a U missed measured ones by 0.5 eV on average, and was about as often too wide as too narrow.", "r²SCAN+U can choose the wrong magnetic order, or give one to a crystal that really has none."], "caution": "Some of these results are doubtful; see the notes after them.", "structure": {"cell": {"a": 6.701, "b": 6.844, "c": 9.562}, "sites": [["Bi", "2a", 0, 0, 0], ["Bi", "2b", 0, 0.5, 0.4867], ["Cr", "2a", 0, 0, 0.3298], ["Cr", "2b", 0, 0.5, 0.8172], ["Nb", "2a", 0, 0, 0.6621], ["Nb", "2b", 0, 0.5, 0.1525], ["O", "4d", 0.1841, 0, 0.4907], ["O", "4d", 0.2074, 0, 0.7953], ["O", "4d", 0.2098, 0, 0.1827], ["O", "4e", 0, 0.2958, 0.3191], ["O", "4e", 0, 0.3027, 0.6607], ["O", "4e", 0, 0.328, 0.9906]], "relaxed_in": "r²SCAN+U (U = 1 eV on Cr)", "starting_structure": "a calculated one from the Alexandria database"}, "values": {"curie_temperature_K": null, "mean_field_temperature_K": null, "curie_weiss_temperature_K": -40, "model_keeps_the_order": false, "magnon_bandwidth_meV": null, "mean_spins_with_what_they_induce_μB": {"Cr1": 3.0, "Cr2": 3.0}, "chief_couplings": [{"pair": "Cr1–Cr1", "distance_Å": 4.79, "neighbours": 4, "spins": "parallel", "J_meV": -1.46}, {"pair": "Cr1–Cr1", "distance_Å": 6.7, "neighbours": 2, "spins": "parallel", "J_meV": -0.36}, {"pair": "Cr2–Cr2", "distance_Å": 4.79, "neighbours": 4, "spins": "parallel", "J_meV": -0.26}, {"pair": "Cr1–Cr2", "distance_Å": 5.74, "neighbours": 2, "spins": "opposed", "J_meV": -1.77}, {"pair": "Cr1–Cr2", "distance_Å": 5.78, "neighbours": 2, "spins": "opposed", "J_meV": -0.81}, {"pair": "Cr1–Cr2", "distance_Å": 5.94, "neighbours": 2, "spins": "opposed", "J_meV": -0.73}, {"pair": "Cr1–Cr2", "distance_Å": 5.98, "neighbours": 2, "spins": "opposed", "J_meV": 0.08}]}, "ground_state": {"method": "r²SCAN+U", "program": "dft", "energy_above_hull_meV_per_atom": 120, "magnetic_order": "ferrimagnetic"}, "notes_on_the_results": {"notes": ["They are fitted to E = −Σ J e·e over pairs of unit vectors, so a positive J favours parallel spins. There are 7 couplings, out to 6.7 Å, which take in those of longer bonds. The fit has no separate term for one bond within that reach, at 6.70 Å, so its coupling is either missing or taken in by others. The fit misses the energies by 0.03 meV per spin, where those energies span 8.5 meV per spin. One of the orders lies 2.0 meV per spin below the calculated order.", "All of one atom's couplings add up to: Cr1 −0.08, Cr2 +5.42 meV. In such a sum each counts as positive where it favours this order. In the model, parallel spins lie 6.5 meV per spin above this order, with the structure held.", "Cooled in UppASD, the model ends in another collinear order, 2.0 meV per spin below this order. That gain is 59.7% of the cooled state's energy. In that state the Cr1–Cr1 pairs at 4.79 Å that are parallel in this order have a mean cosine of −1.00, and the Cr1–Cr2 pairs at 5.78 Å that are opposed in this order have a mean cosine of +1.00.", "In a classical Monte Carlo (UppASD) the cooled state orders at 19 K, against 28 K in mean field. Since that state isn't the collinear order that was calculated, neither of its temperatures is given as a value.", "The remaining notes are on the crystal's structure and ground state.", "The crystal's relaxation began in space group P4_2nm with 18 atoms in the primitive cell, and didn't keep that symmetry.", "Its opposed Cr moments are equal, as in an antiferromagnet, and it counts as ferrimagnetic only because no symmetry relates their sites.", "Against the structure on which the magnetic orders were first compared, the lowest one's relaxation strains the crystal by up to 1.1% and shifts atoms by up to 0.15 Å."]}, "run_times": {"this_property": ["r²SCAN+U single point, 13 runs (spin-polarised): from 29 s (36 atoms, 54 k-points) to 70 s (72 atoms, 24 k-points) on 16 vCPUs (AMD EPYC), summing to 10 min.", "UppASD, classical Heisenberg Monte Carlo temperature scan with the model's ground state (4 spins and 26 couplings per cell, supercells of some thousands of spins): 46 s on 16 vCPUs (AMD EPYC).", "Together these used 2.9 vCPU-hours."]}}